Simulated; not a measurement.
{"formula": "Ti8FeCo2", "space_group": "C2/m", "property": "optical response and colour of a metal", "method": {"name": "r²SCAN", "program": "dft", "known_error": "In our tests on 21 metals, its reflectance near 633 nm missed the measured one by 4 percentage points in the median, but by 19 to 28 in copper, TiN and AuAl₂, and in an earlier test by 38 in VN."}, "notes": ["The spectrum is that of independent particles, without local fields or spin–orbit coupling. The free electrons' damping isn't calculated, but taken as 0.1 eV. The transitions between bands are smeared by 0.1 eV, and their lifetimes, which would smooth peaks and dips, are left out.", "A reflectance is a flat surface's at normal incidence, and the colour is that of its mirror reflection in daylight. They and ε are means over polarisations. The film is free-standing and has that mean ε, and the sunlight is AM1.5G. The sphere is far smaller than the wavelength, and a value for a range is a mean over photon energy. The dip is the lowest clear local minimum from 390 to 750 nm, and its place is only rough.", "The lowest plasmon is taken as the first energy at which ε₁ rises through zero with an ε₂ under 2, or under 5 if that zero is sharp. The strongest peak of energy loss can lie far higher. Over 8 eV ε₁ often grazes zero, so the plasmon can be many eV wide, and another zero could have counted. Its energy hasn't been tested against measurement.", "The remaining notes are on the crystal's structure and ground state.", "r²SCAN puts the magnetic metals Cr, Fe and Co too low in energy beside many of their compounds, so one that has been made can seem unstable, most of all where that element is among its competing phases."], "values": {"unscreened_plasma_energy_of_free_electrons_eV": 2.37, "least_unscreened_plasma_energy_over_polarisations_eV": 1.94, "polarisation_of_plasmon_and_onset": "in the direction in which the crystal conducts best", "lowest_plasmon_eV": 16.47, "interband_onset_eV": null, "reflectance_percent": {"450 nm": 57, "550 nm": 57, "633 nm": 55, "650 nm": 55}, "permittivity_at_633_nm": {"ε1": 8.6, "ε2": 28}, "dip_in_reflectance": {"wavelength_nm": 650, "reflectance_percent": 55}, "interband_ε2": {"0.5 eV": 57, "0.75 eV": 38, "1 eV": 38, "1.25 eV": 36, "1.5 eV": 33, "2 eV": 28, "3 eV": 23, "5 eV": 8.7}, "colour_CIELAB": {"L*": 80, "a*": -1, "b*": 0, "C*": 1}, "sunlight_absorbed_by_an_opaque_piece_percent": 42, "daylight_through_a_10_nm_film_percent": 15, "width_of_hyperbolic_range_eV": 0.0, "absorption_of_a_small_sphere_in_water_um2_per_um3": {"400 to 700 nm": 9.5, "700 to 1350 nm": 3.5}, "mean_interband_ε2_from_800_to_2500_nm": 38}, "structure": {"cell": {"a": 14.026, "b": 4.337, "c": 5.521, "beta": 100.25}, "sites": [["Ti", "4i", 0.0896, 0, 0.4451], ["Ti", "4i", 0.1671, 0, 0.9603], ["Ti", "4i", 0.3137, 0, 0.6849], ["Ti", "4i", 0.4652, 0, 0.2472], ["Fe", "2a", 0, 0, 0], ["Co", "4i", 0.2923, 0, 0.2714]], "relaxed_in": "r²SCAN", "starting_structure": "a calculated one from the Alexandria database"}, "ground_state": {"method": "r²SCAN", "program": "dft", "energy_above_hull_meV_per_atom": 80, "magnetic_order": "none"}, "notes_on_the_results": {"notes": ["The free electrons' plasma energy is 2.37 eV (3.0 along c, 2.0 along b and 1.9 perpendicular to the bc plane). The plasmon is given for light polarised in the direction in which the crystal conducts best. That polarisation's ε₁ first rises through zero at 0.55 eV, but with an ε₂ of 46 that is too damped to count as a plasmon. The lowest zero that is sharp, or has little loss, is the plasmon at 16.47 eV.", "Up to 8 eV, the mean ε₂ of the transitions between bands has a local peak of 4.3 at 7.2 eV. For light polarised in the direction in which the crystal conducts best, the ε₂ of the transitions between bands is already over 1 at 0.3 eV, the lowest energy that is looked at, so no onset is given. A clear window, in which it stays under 1 just above the plasmon, is looked for only where the plasmon lies under 5 eV.", "At 633 nm, depending on the polarisation, the reflectance runs from 53 to 57%, a contrast of 4 points.", "The absorption of a small sphere of it in water has no strong, clear peak between 0.5 and 5 eV, but rises to 53 μm² per μm³ by 5 eV. The sphere's plasmon needs ε₁ near −3.5 and a small ε₂.", "From 2.46 eV to 3.04 eV, ε₁ is negative for one polarisation and positive for another, and that is the widest of several such stretches. But to count as hyperbolic it has to be larger in size than ε₂ in both, and no such range is 0.05 eV wide. Within that stretch it comes nearest at 2.80 eV, where ε is −2.0 + 22i along b and 3.1 + 26i at 24° from a."]}, "run_times": {"this_property": ["r²SCAN single point with independent-particle optics (11 atoms, 360 k-points, 180-point k-mesh for the optics, 180 bands, k·p interpolation between the k-points): 77 s on 16 vCPUs (Intel Xeon)."]}}